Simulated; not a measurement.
{"series": "A free film of a compound in the phase monoclinic (P2₁/c) with (100) faces, 6 layers of cations thick, at -1.5% biaxial strain, bare", "what_changes": "the compound", "about": "These values are gathered from the members' own records, and the series may have further members that aren't given here. A pair of members is compared in the methods that have both. The methods disagree on it if two put it in opposite orders, each by more than any stated margin, and it's otherwise too close to tell if one is within that margin. Signs are counted likewise. A percentage is null where the mean size is within the margin. Agreement between methods doesn't show that they're right.", "quantities": [{"quantity": "the mean surface energy of its two faces, in J/m²", "methods_and_checks": ["Single points, in VASP unless another code is named, on r²SCAN+rVV10 structures that the learned potential PET-MAD searched, at 0 K with static nuclei. One-shot HSE06 is HSE06's energy and levels on r²SCAN+rVV10's orbitals, without self-consistency. r²SCAN+rVV10's bare surface energies, as means over Wulff shapes, against 17 measured on oxides, nearly all by calorimetry on powders: 28% off on average (our mark is 25%), and 7 are too large in size; the changes between them are 79% off (mark 50%), and 37 of 49 go the right way. This missed our marks. The measurements disagree too: monoclinic ZrO2 has 3.45 J/m² by its heat of solution (Radha et al., 2009), and 1.93 by that of adsorbing water (Drazin and Castro, 2015). r²SCAN+rVV10's shifts of the outer atoms, against 18 from diffraction on TiO2, Al2O3, MgO and ZnO: 64% off on average (our mark is 40%), and 12 are too large in size; 16 of 18 have the right sign. This missed our marks. A search with twice the effort, from another seed, found a lower form, by over 0.02 J/m², in 0 of 40 bare films that keep their phase. The largest gain was 0.00 J/m², or 0% of their mean surface energy. The records give the forms so found, but a film with no such start may have missed as much."], "members": [{"member": "HfO2", "r²SCAN+rVV10": 2.258, "r²SCAN": 2.014, "PBEsol": 1.864, "LDA": 2.09, "one-shot HSE06": 1.875, "HSE06": 1.87, "PBEsol in Quantum ESPRESSO": 1.862}, {"member": "ZrO2", "r²SCAN+rVV10": 2.007, "r²SCAN": 1.78, "PBEsol": 1.647, "LDA": 1.874, "one-shot HSE06": 1.673, "HSE06": 1.67}, {"member": "Hf0.5Zr0.5O2", "r²SCAN+rVV10": 2.121, "r²SCAN": 1.885, "PBEsol": 1.746, "LDA": 1.975, "one-shot HSE06": 1.764, "HSE06": 1.76}], "agreement": {"margin": 0.02, "all methods": {"on_each_member's_sign": {"agree": 3, "disagree": 0}, "on_each_pair's_order": {"agree": 3, "disagree": 0}}, "r²SCAN against r²SCAN+rVV10": {"on_each_member's_sign": {"agree": 3, "disagree": 0}, "on_each_pair's_order": {"agree": 3, "disagree": 0}, "mean_difference": -0.236, "mean_absolute_difference_as_percent_of_the_mean_size": 11.1, "mean_absolute_difference_in_changes_between_members_as_percent_of_their_mean_size": 6.8}, "PBEsol against r²SCAN+rVV10": {"on_each_member's_sign": {"agree": 3, "disagree": 0}, "on_each_pair's_order": {"agree": 3, "disagree": 0}, "mean_difference": -0.376, "mean_absolute_difference_as_percent_of_the_mean_size": 17.7, "mean_absolute_difference_in_changes_between_members_as_percent_of_their_mean_size": 13.5}, "LDA against r²SCAN+rVV10": {"on_each_member's_sign": {"agree": 3, "disagree": 0}, "on_each_pair's_order": {"agree": 3, "disagree": 0}, "mean_difference": -0.149, "mean_absolute_difference_as_percent_of_the_mean_size": 7.0, "mean_absolute_difference_in_changes_between_members_as_percent_of_their_mean_size": 13.9}, "one-shot HSE06 against r²SCAN+rVV10": {"on_each_member's_sign": {"agree": 3, "disagree": 0}, "on_each_pair's_order": {"agree": 3, "disagree": 0}, "mean_difference": -0.358, "mean_absolute_difference_as_percent_of_the_mean_size": 16.8, "mean_absolute_difference_in_changes_between_members_as_percent_of_their_mean_size": 19.5}, "HSE06 against r²SCAN+rVV10": {"on_each_member's_sign": {"agree": 3, "disagree": 0}, "on_each_pair's_order": {"agree": 3, "disagree": 0}, "mean_difference": -0.362, "mean_absolute_difference_as_percent_of_the_mean_size": 17.0, "mean_absolute_difference_in_changes_between_members_as_percent_of_their_mean_size": 20.3}}}, {"quantity": "the film's energy over the compound's usual crystal, in meV per cation", "methods_and_checks": ["Single points, in VASP unless another code is named, on r²SCAN+rVV10 structures that the learned potential PET-MAD searched, at 0 K with static nuclei. One-shot HSE06 is HSE06's energy and levels on r²SCAN+rVV10's orbitals, without self-consistency. r²SCAN+rVV10's bare surface energies, as means over Wulff shapes, against 17 measured on oxides, nearly all by calorimetry on powders: 28% off on average (our mark is 25%), and 7 are too large in size; the changes between them are 79% off (mark 50%), and 37 of 49 go the right way. This missed our marks. The measurements disagree too: monoclinic ZrO2 has 3.45 J/m² by its heat of solution (Radha et al., 2009), and 1.93 by that of adsorbing water (Drazin and Castro, 2015). r²SCAN+rVV10's shifts of the outer atoms, against 18 from diffraction on TiO2, Al2O3, MgO and ZnO: 64% off on average (our mark is 40%), and 12 are too large in size; 16 of 18 have the right sign. This missed our marks. A search with twice the effort, from another seed, found a lower form, by over 0.02 J/m², in 0 of 40 bare films that keep their phase. The largest gain was 0.00 J/m², or 0% of their mean surface energy. The records give the forms so found, but a film with no such start may have missed as much."], "members": [{"member": "HfO2", "r²SCAN+rVV10": 640.4, "r²SCAN": 580.7, "PBEsol": 533.7, "LDA": 576.5, "one-shot HSE06": 538.6, "HSE06": 537.4}, {"member": "ZrO2", "r²SCAN+rVV10": 579.6, "r²SCAN": 522.7, "PBEsol": 474.3, "LDA": 520.5, "one-shot HSE06": 485.0, "HSE06": 484.4}, {"member": "Hf0.5Zr0.5O2", "r²SCAN+rVV10": 606.7, "r²SCAN": 548.2, "PBEsol": 501.5, "LDA": 546.5, "one-shot HSE06": 509.1, "HSE06": 508.1}], "agreement": {"margin": 3.0, "all methods": {"on_each_member's_sign": {"agree": 3, "disagree": 0}, "on_each_pair's_order": {"agree": 3, "disagree": 0}}, "r²SCAN against r²SCAN+rVV10": {"on_each_member's_sign": {"agree": 3, "disagree": 0}, "on_each_pair's_order": {"agree": 3, "disagree": 0}, "mean_difference": -58.4, "mean_absolute_difference_as_percent_of_the_mean_size": 9.6, "mean_absolute_difference_in_changes_between_members_as_percent_of_their_mean_size": 4.6}, "PBEsol against r²SCAN+rVV10": {"on_each_member's_sign": {"agree": 3, "disagree": 0}, "on_each_pair's_order": {"agree": 3, "disagree": 0}, "mean_difference": -106.0, "mean_absolute_difference_as_percent_of_the_mean_size": 17.4, "mean_absolute_difference_in_changes_between_members_as_percent_of_their_mean_size": 2.5}, "LDA against r²SCAN+rVV10": {"on_each_member's_sign": {"agree": 3, "disagree": 0}, "on_each_pair's_order": {"agree": 3, "disagree": 0}, "mean_difference": -61.1, "mean_absolute_difference_as_percent_of_the_mean_size": 10.0, "mean_absolute_difference_in_changes_between_members_as_percent_of_their_mean_size": 7.9}, "one-shot HSE06 against r²SCAN+rVV10": {"on_each_member's_sign": {"agree": 3, "disagree": 0}, "on_each_pair's_order": {"agree": 3, "disagree": 0}, "mean_difference": -98.0, "mean_absolute_difference_as_percent_of_the_mean_size": 16.1, "mean_absolute_difference_in_changes_between_members_as_percent_of_their_mean_size": 11.8}, "HSE06 against r²SCAN+rVV10": {"on_each_member's_sign": {"agree": 3, "disagree": 0}, "on_each_pair's_order": {"agree": 3, "disagree": 0}, "mean_difference": -98.9, "mean_absolute_difference_as_percent_of_the_mean_size": 16.2, "mean_absolute_difference_in_changes_between_members_as_percent_of_their_mean_size": 12.8}}}, {"quantity": "the film's gap, in eV", "methods_and_checks": ["Single points, in VASP unless another code is named, on r²SCAN+rVV10 structures that the learned potential PET-MAD searched, at 0 K with static nuclei. One-shot HSE06 is HSE06's energy and levels on r²SCAN+rVV10's orbitals, without self-consistency. The crystals' ionisation energies in HSE06, one-shot or self-consistent, against 9 from photoemission on oxides and GaN: 7% off on average (our mark is 10%), and 3 are too large in size; the changes between them are 71% off (mark 50%), and 24 of 27 go the right way. This missed our marks. A search with twice the effort, from another seed, found a lower form, by over 0.02 J/m², in 0 of 40 bare films that keep their phase. The largest gain was 0.00 J/m², or 0% of their mean surface energy. The records give the forms so found, but a film with no such start may have missed as much. One-shot gaps are wider than self-consistent ones by 10% in TiO2, 32% in CeO2, and within 5% of them in our other compounds that had both."], "members": [{"member": "HfO2", "r²SCAN+rVV10": 4.34, "one-shot HSE06": 5.51, "HSE06": 5.4}, {"member": "ZrO2", "r²SCAN+rVV10": 4.09, "one-shot HSE06": 5.26, "HSE06": 5.15}, {"member": "Hf0.5Zr0.5O2", "r²SCAN+rVV10": 4.15, "one-shot HSE06": 5.33, "HSE06": 5.21}], "agreement": {"margin": 0.05, "all methods": {"on_each_member's_sign": {"agree": 3, "disagree": 0}, "on_each_pair's_order": {"agree": 3, "disagree": 0}}, "one-shot HSE06 against r²SCAN+rVV10": {"on_each_member's_sign": {"agree": 3, "disagree": 0}, "on_each_pair's_order": {"agree": 3, "disagree": 0}, "mean_difference": 1.17, "mean_absolute_difference_as_percent_of_the_mean_size": 28.0, "mean_absolute_difference_in_changes_between_members_as_percent_of_their_mean_size": 4.0}, "HSE06 against r²SCAN+rVV10": {"on_each_member's_sign": {"agree": 3, "disagree": 0}, "on_each_pair's_order": {"agree": 3, "disagree": 0}, "mean_difference": 1.06, "mean_absolute_difference_as_percent_of_the_mean_size": 25.3, "mean_absolute_difference_in_changes_between_members_as_percent_of_their_mean_size": 0.0}}}, {"quantity": "the crystal's ionisation energy through the film's faces, as their mean, in eV", "methods_and_checks": ["Single points, in VASP unless another code is named, on r²SCAN+rVV10 structures that the learned potential PET-MAD searched, at 0 K with static nuclei. One-shot HSE06 is HSE06's energy and levels on r²SCAN+rVV10's orbitals, without self-consistency. The crystals' ionisation energies in HSE06, one-shot or self-consistent, against 9 from photoemission on oxides and GaN: 7% off on average (our mark is 10%), and 3 are too large in size; the changes between them are 71% off (mark 50%), and 24 of 27 go the right way. This missed our marks. A search with twice the effort, from another seed, found a lower form, by over 0.02 J/m², in 0 of 40 bare films that keep their phase. The largest gain was 0.00 J/m², or 0% of their mean surface energy. The records give the forms so found, but a film with no such start may have missed as much. One-shot gaps are wider than self-consistent ones by 10% in TiO2, 32% in CeO2, and within 5% of them in our other compounds that had both."], "members": [{"member": "HfO2", "r²SCAN+rVV10": 7.88, "one-shot HSE06": 8.63, "HSE06": 8.63}, {"member": "ZrO2", "r²SCAN+rVV10": 7.72, "one-shot HSE06": 8.46, "HSE06": 8.47}, {"member": "Hf0.5Zr0.5O2", "r²SCAN+rVV10": 7.78, "one-shot HSE06": 8.52, "HSE06": 8.51}], "agreement": {"margin": 0.05, "all methods": {"on_each_member's_sign": {"agree": 3, "disagree": 0}, "on_each_pair's_order": {"agree": 2, "disagree": 0, "too_close_to_tell": 1}}, "one-shot HSE06 against r²SCAN+rVV10": {"on_each_member's_sign": {"agree": 3, "disagree": 0}, "on_each_pair's_order": {"agree": 3, "disagree": 0}, "mean_difference": 0.743, "mean_absolute_difference_as_percent_of_the_mean_size": 9.5, "mean_absolute_difference_in_changes_between_members_as_percent_of_their_mean_size": 6.3}, "HSE06 against r²SCAN+rVV10": {"on_each_member's_sign": {"agree": 3, "disagree": 0}, "on_each_pair's_order": {"agree": 2, "disagree": 0, "too_close_to_tell": 1}, "mean_difference": 0.743, "mean_absolute_difference_as_percent_of_the_mean_size": 9.5, "mean_absolute_difference_in_changes_between_members_as_percent_of_their_mean_size": 12.5}}}, {"quantity": "the mean surface stress, in N/m", "methods_and_checks": ["Single points, in VASP unless another code is named, on r²SCAN+rVV10 structures that the learned potential PET-MAD searched, at 0 K with static nuclei. One-shot HSE06 is HSE06's energy and levels on r²SCAN+rVV10's orbitals, without self-consistency. It hasn't been checked against measurements. A search with twice the effort, from another seed, found a lower form, by over 0.02 J/m², in 0 of 40 bare films that keep their phase. The largest gain was 0.00 J/m², or 0% of their mean surface energy. The records give the forms so found, but a film with no such start may have missed as much."], "members": [{"member": "HfO2", "r²SCAN+rVV10": 0.51}, {"member": "ZrO2", "r²SCAN+rVV10": 0.2}, {"member": "Hf0.5Zr0.5O2", "r²SCAN+rVV10": 0.35}]}]}